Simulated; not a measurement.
{"formula": "TiIrSb", "space_group": "F-43m", "property": "surface energy and band edges", "of": {"face": "(1 0 0)", "terminations": ["Ir, with TiSb at 1.53 Å beneath it as cut", "TiSb, with Ir at 1.54 Å beneath it as cut"]}, "method": {"name": "r²SCAN on a slab, with HSE06 for the band edges that are marked so", "program": "dft", "known_error": "In our tests on ten faces, ionisation energies were on average 0.4 eV off in HSE06 and 0.8 in r²SCAN, and up to 1.1 and 1.7 too low (MgO), and seven faces' affinities 0.3 and 0.4 eV off on average, and up to 0.9 and 1.2; the surface energy is untested."}, "notes": ["The band edges given are the crystal's own.", "The surface stress is rough: in our test on one face of a metal, it went from 0.8 to 1.9 N/m with the mesh and the thickness.", "The cut breaks 10.6 Ir–Sb (2.66 Å), 10.6 Ti–Ir (2.66 Å) and 10.6 Ti–Sb (3.07 Å) bonds per nm², for the two new faces together.", "The slab's two sides differ, so its energy and stress are their means, and any pair of numbers is in the order of the terminations.", "The slab is bare and stoichiometric. A learned potential (PET-OMat) chose its cut and starting positions, from which r²SCAN relaxed it, with its middle held. A reconstruction may have been missed.", "The remaining notes are on the crystal's structure and ground state.", "With spin–orbit coupling a gap in r²SCAN is usually too narrow, so it needn't be nearer the real one than the gap without."], "caution": "Some of these results are doubtful; see the notes after them.", "values": {"mean_surface_energy_J_per_m2": 2.19, "ionisation_energy_eV": [4.88, 4.32], "electron_affinity_eV": [3.81, 3.25], "ionisation_energy_hse06_eV": [5.06, 4.54], "electron_affinity_hse06_eV": [3.37, 2.84], "work_function_eV": [4.18, 3.62], "mean_tensile_surface_stress_averaged_over_directions_N_per_m": 1.7, "outer_atoms_move_out_from_slab_middle_A": [{"Ir": -0.23}, {"Ti": -0.14, "Sb": 0.16}]}, "structure": {"cell": {"a": 6.137}, "sites": [["Ti", "4a", 0, 0, 0], ["Ir", "4c", 0.25, 0.25, 0.25], ["Sb", "4b", 0.5, 0.5, 0.5]], "relaxed_in": "r²SCAN", "starting_structure": "a calculated one from the Alexandria database", "slab": {"atoms": 21, "thickness_A": 21.5, "surface_cell": {"a": 4.34, "b": 4.34, "gamma": 90.0}}}, "ground_state": {"method": "r²SCAN", "program": "dft", "energy_above_hull_meV_per_atom": 0, "magnetic_order": "none"}, "notes_on_the_results": {"notes": ["The slab has no gap, because its faces have states of their own or charge passes between them. Moments or a larger reconstruction could open a gap and lower the energy.", "The band edges in HSE06 rest on its gap for the crystal, of 1.69 eV. In our tests on eight semiconductors of Ru or Ir, HSE06's gaps were 0.3 eV wider than measured on average, and r²SCAN's were the nearer in six.", "HSE06 was run on a mesh that is coarse for a slab with no gap, so its band edges are less sure.", "The values leave out spin–orbit coupling, which takes the crystal's gap from 1.07 to 0.94 eV, and can move both band edges.", "Another cut of this face gives 2.02 J/m².", "The remaining notes are on the crystal's structure and ground state.", "Without spin–orbit coupling, a narrow gap in r²SCAN of a compound of Sb, Te, Hg or Tl can be too wide as well as too narrow."]}, "run_times": {"this_property": ["The learned potential PET-OMat, first guess at the structure, which DFT may not use (3 atoms): 9 s on 4 vCPUs (AMD EPYC).", "The learned potential PET-OMat, screening and relaxations of candidate slabs, 3 runs (at most 128 atoms): from 25 s (1 face) to 85 s (7 faces) on 16 vCPUs (AMD EPYC), summing to 2.4 min.", "r²SCAN relaxation in a fixed cell, 9 runs (cell with vacuum): from 14 s (12 atoms, 81 k-points, 5 steps) to 46 s (42 atoms, 36 k-points, 2 steps) on 16 vCPUs (AMD EPYC), summing to 4.0 min.", "r²SCAN relaxation in a fixed cell, 2 runs (16 k-points, cell with vacuum, 5 steps): 18 s (12 atoms) and 32 s (15 atoms) on 4 vCPUs (AMD EPYC).", "r²SCAN single point, 14 runs: from 6 s (3 atoms, 175 k-points) to 59 s (6 atoms, 1,782 k-points) on 4 vCPUs (AMD EPYC), summing to 6.4 min.", "r²SCAN single point, 8 runs (cell with vacuum): from 17 s (18 atoms, 169 k-points) to 71 s (42 atoms, 81 k-points) on 16 vCPUs (AMD EPYC), summing to 4.4 min.", "r²SCAN single point with band energies (30 atoms, 35 k-points, bands at 26 k-points, cell with vacuum): 31 s on 16 vCPUs (AMD EPYC).", "r²SCAN single point with band energies, 2 runs (3 atoms, bands at 1 k-point): 4 s (6×6×6 k-mesh) and 4 s (5×5×5 k-mesh) on 4 vCPUs (AMD EPYC).", "HSE06 single point with band energies (3 atoms, 6×6×6 k-mesh, bands at 2 k-points): 10 s on 16 vCPUs (AMD EPYC).", "HSE06 single point, 4 runs (cell with vacuum): from 29 s (12 atoms, 25 k-points) to 1.9 min (30 atoms, 16 k-points) on 16 vCPUs (AMD EPYC), summing to 4.0 min.", "Together these used 4.6 vCPU-hours.", "These runs were for 4 cuts of its faces together."]}}